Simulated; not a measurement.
{"formula": "Mn6Ni16P7", "space_group": "Fm-3m", "property": "magnetic moments under pressure", "method": {"name": "r²SCAN, from cells of slightly less and more volume with the shape and atoms relaxed, at 0 K", "program": "dft", "known_error": "In our tests of r²SCAN on three strongly magnetic metals, the net moment's fall with pressure was within 12% of the measured one in two of them, but three times too small in YFe₂, and in 29 crystals whose d ln m/d ln V was 1 or more, another meta-GGA found no magnetic order in half, and typically differed by a factor of two in the rest."}, "notes": ["The remaining notes are on the crystal's structure and ground state.", "r²SCAN can give a metal moments that are too large, or that the real one lacks, and can choose the wrong order."], "caution": "The crystal's structure or ground state is in some doubt; see the notes after the results.", "values": {"log_moment_slope_with_log_volume": 0.61, "hydrostatic_bulk_modulus_GPa": 195}, "structure": {"cell": {"a": 10.914}, "sites": [["Mn", "24e", 0.3084, 0, 0], ["Ni", "32f", 0.1169, 0.1169, 0.1169], ["Ni", "32f", 0.3353, 0.3353, 0.3353], ["P", "4a", 0, 0, 0], ["P", "24d", 0, 0.25, 0.25]], "relaxed_in": "r²SCAN", "starting_structure": "a measured one from the Crystallography Open Database"}, "ground_state": {"method": "r²SCAN", "program": "dft", "energy_above_hull_meV_per_atom": 0, "magnetic_order": "antiferromagnetic"}, "notes_on_the_results": {"notes": ["With 2% less and more volume (steps of 0.02 in ln V), and the shape and atoms relaxed, in the same magnetic order, the pressure changes by +4.09 and −3.70 GPa, which is a bulk modulus of 195 GPa.", "The integral of the spin density's size, which is 0.97 μB per atom, changes by −1.22% when squeezed and by +1.22% when stretched, so d ln m/d ln V is 0.61.", "The remaining notes are on the crystal's structure and ground state.", "In its magnetic order, a distortion strains the crystal by up to 0.3% and shifts atoms by up to 0.08 Å, which is averaged out in the structure that is given."]}, "run_times": {"this_property": ["r²SCAN relaxation in a fixed cell, 5 runs (58 atoms, 150 k-points, spin-polarised): from 2.9 min (2 steps) to 5.4 min (5 steps) on 16 vCPUs (AMD EPYC), summing to 21 min."]}}